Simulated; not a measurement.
{"title": "A matched pair for the selective deposition of HfO₂: HfCp(NMe₂)₃, with SiPh(OMe)₃ as the inhibitor, on Cu(111) and on SiO₂", "precursor": "HfCp(NMe₂)₃ [(cyclopentadienyl)tris(dimethylamido)hafnium]", "inhibitor": "SiPh(OMe)₃ [trimethoxy(phenyl)silane]", "co-reactant": "H₂O [water]", "series": ["Selective deposition: each precursor, after SiPh(OMe)₃ [trimethoxy(phenyl)silane], on two surfaces. The first is bare Cu(111), and the second is amorphous SiO₂ with 4.1 OH per nm²", "Selective deposition: HfCp(NMe₂)₃ [(cyclopentadienyl)tris(dimethylamido)hafnium], after each inhibitor, on two surfaces. The first is bare Cu(111), and the second is amorphous SiO₂ with 4.1 OH per nm²"], "method": "Plane-wave PAW DFT, on periodic slabs. Learned potentials quenched any glass and proposed the poses and paths, and r²SCAN+rVV10 refined the lowest, so it gives the structures, bond lengths and charges. The other functionals' energies are single points on those structures, with hybrids only where the slab has a gap. A lower pose or path may exist, and only a few sorts of first reaction were searched. On a layer those were up to three sorts at what is left of the surface, and one attack on the inhibitor.", "known_errors": "Such calculations failed our test of whether they predict a measured selectivity. A kinetic rule, which we fixed beforehand, turned their energies into a call of growth on one surface, on the other, or with no selectivity. It was right for 22 of 50 published cases (44%), where always saying “no selectivity” is right for 25. Of the 25 selective cases it got 6 and had 3 backwards, and it called 9 of the other 25 selective. Where all the functionals agreed it was right for 19 of 38. On 24 further cases it got 11, as does that same guess. This tests the slabs, the energies and that rule together, and says nothing of any one energy's accuracy. The simpler comparisons of rates that are given here weren't tested themselves, and neither they nor the methods' agreement should be read as a forecast of whether or where a film grows. Each surface is one small, ideal patch, which is taken to stay as it is. A rate is that of the most reactive site that was found, however scarce, so a face with few such sites can seem as reactive as one with many. Steps, grain boundaries, dirt, later reactions, the precursor's decomposition in the gas and the growth of nuclei are left out, so a ratio of first steps' rates isn't a film's selectivity. This method's transition states missed our check against measurements: r²SCAN+rVV10 put 18 of 19, mostly of small molecules on silicon and metals, lower against the gas than experiments do, and was off by 0.38 eV on average (76% of their mean size, or 3.7 decades in a rate at 250 °C), and rev-vdW-DF2 by 0.30 eV (59%). A second check judged r²SCAN+rVV10's mean errors by pass marks that we fixed beforehand. Its measurements are mostly of small molecules, and its desorptions mostly of weakly bound ones, near 200 K. The 55 free-energy barriers to desorption from metals were 22% off, mostly too high, which passes, but is no better than guessing one value for all (rev-vdW-DF2 was 30% off, mostly too low, and misses). Without Au and Ag r²SCAN+rVV10's error is 32%, which would miss. The 31 on bare oxides and graphite were 18% off, which passes (rev-vdW-DF2 was 29% off, and misses). The 20 prefactors of desorption were 1.5 decades off, mostly too high, which only just passes, but is no better than guessing one value for all. The 16 free-energy barriers to a first reaction on metals were 26% off, mostly too low, which misses (rev-vdW-DF2 was 26% off, mostly too low, and misses). The 14 free-energy barriers to a layer's decomposition on metals were 51% off, mostly too high, which misses, and is no better than guessing one value for all (rev-vdW-DF2 was 50% off, and misses). The worst was four times too high, in a perfect layer that left its fragments no free site, and 3 more layers gave no value. The 10 chances that a precursor reacts at a collision were 4.2 decades off, too high in 8, which misses, and is no better than guessing one value for all (rev-vdW-DF2 was 4.0 decades off, too high in 8, and misses). About half of those references are our estimates from the dose that saturates a face, whereas the calculation is for its best site. The 12 chances that H₂ or CH₄ reacts at a collision with a metal were 1.6 decades off, too high in 12, which passes (rev-vdW-DF2 was 1.0 decades off, too high in 10, and passes). The 43 full layers' densities were 27% off, which misses. On metals the outcome was right for 42 of 43 molecules that react on heating, and 18 of 27 that leave whole, which misses. Another 5 of its slowest cases hadn't ended. No rate was checked for a precursor of Mo, Ru or Hf, on a native oxide, or for any precursor on a layer. The SiO₂ slab isn't in its lowest form. The values here count from the slab as it was prepared, unless they say otherwise.", "definitions": "Energies are electronic ones, in eV, with no zero-point term. A binding energy, a top and a reaction energy count from the surface and the molecule apart, and are negative where they lie lower. A reaction's top is its highest saddle, or what stands in for one, and its products may lie higher still. Its barrier is that top above the whole molecule's bound state, as it's given. No barrier was searched between that state and the gas or a path's start, so the desorption barrier is taken as the binding's size. A reaction's values are those of the site where its path was followed, and its product may lie lower at another. A table of the fastest reaction's rates takes each method's own fastest at each temperature. But on a layer each reaction's way in from the gas was followed too, and gives the top where it's the harder step. A layer's loss counts from the intact layer, with any co-reactant apart. It's that of one of the better-held molecules, so a weaker one may go sooner, and the last ones later. A method that has no value for it is given r²SCAN+rVV10's in the fates. Those and the uptakes are a freshly dosed layer's, before any co-reactant. A star marks what is bound to the surface, and ·H a molecule or ligand that has taken up a hydrogen.", "rates": {"about": "Rates are by transition-state theory, from each named method's energies on r²SCAN+rVV10's structures, with a value for each temperature. The spread is the range of the methods' logarithms. rev-vdW-DF2 and optB88-vdW are close kin, so their agreement shows little. Gases are ideal, with their translation, rigid rotation, symmetry number and spin. Calculated vibrations are r²SCAN+rVV10's harmonic ones, of the whole molecule and of the surface's light atoms that it engages. A small imaginary one counts as real, and any under 50 cm⁻¹ is raised to that. Estimated vibrations come from a rule of ours, which turns a gas's rigid motions into soft vibrations and is fitted to calculated ones, so their prefactors are only typical ones. On 919 calculated states, most of them outside that fit, it misses the free energy's thermal part by 12% on average (about 13-fold in a rate at 280 °C), and by far more with bulky ligands, so it's shifted to match a like calculated state where there is one. For a bulky precursor that is bonded or reacting on an insulator's layer, that shift instead comes from fits of ours to how tightly its structure is held, made on about 4,000 calculated states. With each face left out in turn, they miss those states' thermal part by 5% on average (about threefold in a rate at 250 °C). They're less sure in the most crowded states, and at a top that is no saddle. Every site is taken to cover 0.2 nm², to match the calculated one, to ignore its neighbours and to trap each molecule that strikes it while it's empty. Desorption follows from that by detailed balance. “At once” marks a constant over kT/h, about 10¹³ s⁻¹, where this theory fails and no spread is given. A reaction's rate is how fast an unreacted site is converted for good, if that were its only reaction. A product can fall back until its by-product leaves, or until a further step uses it up, which is assumed to take a second. Only the time that a site spends unreacted is counted, so a rate can exceed that step's. A layer's group that leaves as a molecule counts as lost only once it's in the gas. An H atom that splits off an arriving molecule on a metal is assumed not to return. The rate includes the wait for a molecule, so it can't exceed the collisions, and methods that all reach that limit may still differ on the barrier. Tunnelling, other conformers and a weakly bound molecule's free gliding are left out, so the spread isn't the whole error. These are single steps on an ideal face, and not rates of growth.", "celsius": [150, 250, 350], "pressures_Pa": {"precursor": 10, "inhibitor": 100, "co-reactant": 100}}, "surfaces": {"Cu(111)": {"is": "bare Cu(111)", "work_function_eV": {"r²SCAN+rVV10": 4.93}}, "SiO₂": {"is": "amorphous SiO₂ with 4.1 OH per nm²", "note": "This is one patch of 1.5 nm² of one glass, whose sites differ from each other and from other patches'. It has strained small rings, and hollows about 5 Å deep.", "slab's_band_edges_from_the_vacuum_eV": {"r²SCAN+rVV10": {"highest_filled": -8.15, "lowest_empty": -1.93}, "HSE06-D3(BJ)": {"highest_filled": -9.09, "lowest_empty": -1.75}}}}, "precursor_on_the_clean_surfaces": {"Cu(111)": {"cell": "0.88 nm², 64 atoms before the gas, 4×4 k-points and 510 eV", "doubts": ["Some of these results are doubtful; see the notes after them."], "whole_molecule": {"held_by": "3 bonds between its N and the face's Cu and 3 bonds between its Hf and the face's Cu", "shortest_distances_Å": {"its N to the face's Cu": 2.24, "its Hf to the face's Cu": 3.09}, "its_most_stretched_bond": "Hf–N, by 4%", "bader_charge_of_the_bound_molecule_e": 0.0, "binding_energy_eV": {"r²SCAN+rVV10": -1.37, "rev-vdW-DF2": -0.8, "optB88-vdW": -1.01, "spread": "0.57 eV (42%)"}, "vibrations": "calculated", "desorption": {"log10_prefactor_per_second_at_250_C": 21.4, "log10_rate_constant_per_second": {"r²SCAN+rVV10": [5.9, 8.9, 10.8], "rev-vdW-DF2": [12.6, "at once", "at once"], "optB88-vdW": [10.1, 12.3, "at once"], "spread": [6.7, null, null]}}}, "fastest_reaction_by_r²SCAN+rVV10_at_250_C": {"equation": "HfCp(NMe₂)₃ → C₁₁H₂₂HfN₃* + H*, by C–H scission", "doubts": ["Some of these results are doubtful; see the notes after them."], "sort": "scission of one of its C–H bonds", "lengths_at_its_top_Å": {"C–H, parting": 1.83}, "bader_charge_of_the_gas's_atoms_at_its_end_e": 0.03, "barrier_eV": {"r²SCAN+rVV10": 0.72, "rev-vdW-DF2": 0.46, "optB88-vdW": 0.47, "spread": "0.26 eV (36%)"}, "reaction_energy_eV": {"r²SCAN+rVV10": -0.87, "rev-vdW-DF2": -0.5, "optB88-vdW": -0.7, "spread": "0.37 eV (43%)"}, "vibrations": "calculated", "log10_prefactor_per_second_at_250_C": 15.0, "notes_on_the_results": {"doubts": ["By r²SCAN+rVV10 at 250 °C its H could return within a second, so its rate holds only if that H is carried off."]}}, "log10_rate_of_the_fastest_reaction_per_site_per_second": {"r²SCAN+rVV10": [4.1, 3.9, 3.3], "rev-vdW-DF2": [2.5, 1.6, 0.9], "optB88-vdW": [4.0, 3.3, 2.5], "spread": [1.6, 2.3, 2.4]}, "other_reactions": [{"equation": "HfCp(NMe₂)₃ → Hf(C₅H₅)(NMe₂)₂* + NMe₂*", "doubts": ["Some of these results are doubtful; see the notes after them."], "r²SCAN+rVV10": {"reaction_energy_eV": -1.3}, "notes_on_the_results": {"doubts": ["At 250 °C its product mostly falls back.", "On its path the molecule comes near its periodic image, so the values include that contact."]}}, {"equation": "HfCp(NMe₂)₃ → Hf(NMe₂)₃* + C₅H₅*", "doubts": ["Some of these results are doubtful; see the notes after them."], "r²SCAN+rVV10": {"reaction_energy_eV": -1.75}, "notes_on_the_results": {"doubts": ["Another proposed path, which might be lower, came to nothing in DFT.", "On its path the molecule comes near its periodic image, so the values include that contact.", "Its reaction energy is that of a lower form of the product, to which no way was calculated."]}}], "notes_on_the_results": {"doubts": ["The bound molecule comes within 2.3 Å of its periodic image, so its energy includes that contact."]}}, "SiO₂": {"cell": "1.45 nm², 101 atoms before the gas, 1×1 k-points and 540 eV", "doubts": ["Some of these results are doubtful; see the notes after them."], "whole_molecule": {"held_by": "1 hydrogen bond between its N and the face's H", "shortest_distances_Å": {"its N to the face's H": 1.6}, "its_most_stretched_bond": "Hf–N, by 5%", "bader_charge_of_the_bound_molecule_e": 0.15, "binding_energy_eV": {"r²SCAN+rVV10": -1.3, "rev-vdW-DF2": -1.15, "optB88-vdW": -1.51, "HSE06-D3(BJ)": -1.37, "ωB97M-V": -1.32, "spread": "0.36 eV (28%)"}, "vibrations": "calculated", "desorption": {"log10_prefactor_per_second_at_250_C": 20.6, "log10_rate_constant_per_second": {"r²SCAN+rVV10": [6.2, 9.0, 10.9], "rev-vdW-DF2": [8.0, 10.4, 12.0], "optB88-vdW": [3.7, 6.9, 9.1], "HSE06-D3(BJ)": [5.4, 8.3, 10.3], "ωB97M-V": [6.0, 8.8, 10.7], "spread": [4.3, 3.5, 2.9]}}}, "fastest_reaction_by_r²SCAN+rVV10_at_250_C": {"equation": "O–H* + HfCp(NMe₂)₃ → O–Hf(C₅H₅)(NMe₂)₂* + HNMe₂", "sort": "exchange of its NMe₂ with the face's O–H", "lengths_at_its_top_Å": {"O–H, parting": 1.85, "H–N, forming": 1.02, "Hf–O, forming": 2.92}, "barrier_eV": "Its top lies below the bound state that is given.", "reaction_energy_with_the_by_product_in_the_gas_eV": {"r²SCAN+rVV10": -1.74, "rev-vdW-DF2": -1.66, "optB88-vdW": -1.95, "HSE06-D3(BJ)": -1.9, "ωB97M-V": -1.85, "spread": "0.29 eV (17%)"}, "desorption_barrier_of_the_by_product_eV": {"r²SCAN+rVV10": 0.58, "rev-vdW-DF2": 0.46, "optB88-vdW": 0.57, "HSE06-D3(BJ)": 0.44, "ωB97M-V": 0.62, "spread": "0.18 eV (31%)"}, "vibrations": "calculated"}, "log10_rate_of_the_fastest_reaction_per_site_per_second": {"r²SCAN+rVV10": [4.1, 4.1, 4.0], "rev-vdW-DF2": [4.1, 4.1, 4.0], "optB88-vdW": [4.1, 4.1, 4.0], "HSE06-D3(BJ)": [4.1, 4.1, 4.0], "ωB97M-V": [4.1, 4.1, 4.0], "spread": [0.0, 0.0, 0.0]}, "other_reactions": [{"equation": "O–H* + HfCp(NMe₂)₃ → O–Hf(NMe₂)₃* + CpH", "doubts": ["Some of these results are doubtful; see the notes after them."], "r²SCAN+rVV10": {"reaction_energy_with_the_by_product_in_the_gas_eV": -0.67}, "notes_on_the_results": {"doubts": ["Another proposed path, which might be lower, came to nothing in DFT."]}}], "notes_on_the_results": {"doubts": ["One of its paths starts from a minimum at about -1.8 eV in r²SCAN+rVV10, which lies below the bound molecule but wasn't counted as whole. A molecule that settles there is held more firmly, and may face higher barriers, than is given."]}}}, "inhibitor_on_the_clean_surfaces": {"Cu(111)": {"cell": "1.48 nm², 108 atoms before the gas, 3×3 k-points and 540 eV", "whole_molecule": {"held_by": "3 bonds between its C and the face's Cu", "shortest_distances_Å": {"its C to the face's Cu": 2.2}, "bader_charge_of_the_bound_molecule_e": -0.25, "binding_energy_eV": {"r²SCAN+rVV10": -1.53, "rev-vdW-DF2": -0.85, "optB88-vdW": -0.89, "spread": "0.68 eV (44%)"}, "vibrations": "calculated", "desorption": {"log10_prefactor_per_second_at_250_C": 19.3, "log10_rate_constant_per_second": {"r²SCAN+rVV10": [1.6, 5.0, 7.3], "rev-vdW-DF2": [9.7, 11.5, 12.8], "optB88-vdW": [9.2, 11.2, 12.4], "spread": [8.1, 6.5, 5.5]}}}, "fastest_reaction_by_r²SCAN+rVV10_at_250_C": {"equation": "SiPh(OMe)₃ → C₉H₁₃O₃Si* + H*, by C–H scission", "doubts": ["Some of these results are doubtful; see the notes after them."], "sort": "scission of one of its C–H bonds", "lengths_at_its_top_Å": {"C–H, parting": 1.68}, "bader_charge_of_the_gas's_atoms_at_its_end_e": -0.68, "barrier_eV": {"r²SCAN+rVV10": 1.57, "rev-vdW-DF2": 1.4, "optB88-vdW": 1.33, "spread": "0.24 eV (15%)"}, "top_eV": {"r²SCAN+rVV10": 0.04, "rev-vdW-DF2": 0.56, "optB88-vdW": 0.44, "spread": "0.52 eV"}, "reaction_energy_eV": {"r²SCAN+rVV10": -0.81, "rev-vdW-DF2": -0.14, "optB88-vdW": -0.25, "spread": "0.67 eV (83%)"}, "vibrations": "calculated", "log10_prefactor_per_second_at_250_C": 13.0, "notes_on_the_results": {"doubts": ["By r²SCAN+rVV10 at 250 °C its H could return within a second, so its rate holds only if that H is carried off."]}}, "log10_rate_of_the_fastest_reaction_per_site_per_second": {"r²SCAN+rVV10": [-4.2, -1.1, -0.8], "rev-vdW-DF2": [-6.6, -5.6, -4.9], "optB88-vdW": [-5.2, -4.5, -4.0], "spread": [2.4, 4.5, 4.1]}, "other_reactions": [{"equation": "SiPh(OMe)₃ → SiPh(OMe)₂* + OMe*", "r²SCAN+rVV10": {"top_eV": -0.39, "reaction_energy_eV": -0.8}, "notes_on_the_results": {"doubts": ["At 250 °C its product mostly falls back."]}}]}, "SiO₂": {"cell": "1.45 nm², 101 atoms before the gas, 1×1 k-points and 540 eV", "whole_molecule": {"held_by": "2 hydrogen bonds between its O and the face's H", "shortest_distances_Å": {"its O to the face's H": 1.67}, "bader_charge_of_the_bound_molecule_e": 0.09, "binding_energy_eV": {"r²SCAN+rVV10": -1.46, "rev-vdW-DF2": -1.38, "optB88-vdW": -1.76, "HSE06-D3(BJ)": -1.63, "ωB97M-V": -1.53, "spread": "0.38 eV (26%)"}, "vibrations": "calculated", "desorption": {"log10_prefactor_per_second_at_250_C": 20.0, "log10_rate_constant_per_second": {"r²SCAN+rVV10": [3.9, 7.0, 9.1], "rev-vdW-DF2": [4.9, 7.8, 9.7], "optB88-vdW": [0.3, 4.1, 6.6], "HSE06-D3(BJ)": [1.9, 5.4, 7.7], "ωB97M-V": [3.1, 6.3, 8.5], "spread": [4.6, 3.7, 3.1]}}}, "fastest_reaction_by_r²SCAN+rVV10_at_250_C": {"equation": "O–H* + SiPh(OMe)₃ → O–SiPh(OMe)₂* + MeOH", "sort": "exchange of its OMe with the face's O–H", "lengths_at_its_top_Å": {"O–H, parting": 1.34, "Si–O, parting": 1.77, "H–O, forming": 1.09, "Si–O, forming": 2.07}, "barrier_eV": {"r²SCAN+rVV10": 1.35, "rev-vdW-DF2": 1.34, "optB88-vdW": 1.36, "HSE06-D3(BJ)": 1.48, "ωB97M-V": 1.41, "spread": "0.14 eV (10%)"}, "top_eV": {"r²SCAN+rVV10": -0.11, "rev-vdW-DF2": -0.04, "optB88-vdW": -0.4, "HSE06-D3(BJ)": -0.14, "ωB97M-V": -0.11, "spread": "0.36 eV (327%)"}, "reaction_energy_with_the_by_product_in_the_gas_eV": {"r²SCAN+rVV10": -0.95, "rev-vdW-DF2": -0.85, "optB88-vdW": -1.18, "HSE06-D3(BJ)": -1.11, "ωB97M-V": -1.04, "spread": "0.33 eV (35%)"}, "desorption_barrier_of_the_by_product_eV": {"r²SCAN+rVV10": 0.52, "rev-vdW-DF2": 0.46, "optB88-vdW": 0.54, "HSE06-D3(BJ)": 0.49, "ωB97M-V": 0.49, "spread": "0.08 eV (15%)"}, "vibrations": "calculated", "log10_prefactor_per_second_at_250_C": 10.8}, "log10_rate_of_the_fastest_reaction_per_site_per_second": {"r²SCAN+rVV10": [-4.5, -3.4, -3.5], "rev-vdW-DF2": [-4.5, -4.0, -4.0], "optB88-vdW": [-4.6, -1.7, -1.1], "HSE06-D3(BJ)": [-6.1, -3.2, -3.2], "ωB97M-V": [-5.2, -3.3, -3.4], "spread": [1.6, 2.3, 2.9]}}}, "inhibitor_layers": {"Cu(111)": {"form": "a layer of SiC₉H₁₃O₃ from SiPh(OMe)₃, held by C–Cu and O–Cu bonds (SiPh(OMe)₃ → SiC₉H₁₃O₃* + ½ H₂)", "molecules_in_the_cell": 3, "molecules_per_nm2": 2.0, "height_Å": 6.5, "bonds_to_the_face": {"C–Cu": {"for_each_molecule": 2.0, "mean_Å": 2.15}, "O–Cu": {"for_each_molecule": 0.7, "mean_Å": 2.14}}, "share_of_the_face_hidden_from_above": 0.99, "widest_opening_from_above_Å": 0.5, "widest_opening_with_one_missing_Å": 3.1, "energy_of_adding_the_first_eV": {"r²SCAN+rVV10": -0.49, "rev-vdW-DF2": 0.03, "optB88-vdW": -0.14, "spread": "0.52 eV (106%)"}, "notes_on_the_results": {"doubts": ["By r²SCAN+rVV10 this form wouldn't be taken up in 100 s at 100 Pa and then stay for a second, between 100 and 300 °C, so the layer may not form.", "At 200 °C, with the inhibitor at 100 Pa and what it gives off at 0.1 Pa, this layer's free energy is about 1.2 eV a cell above that of the clean face, by r²SCAN+rVV10 and a lone molecule's thermal terms. So it would fill only with more of the inhibitor, or less of that gas."]}}, "SiO₂": {"form": "a layer of SiC₈H₁₁O₂ from SiPh(OMe)₃, held by Si–O bonds, in place of some of the face's H (SiPh(OMe)₃ + H* → SiC₈H₁₁O₂* + CH₄O)", "molecules_in_the_cell": 3, "molecules_per_nm2": 2.1, "height_Å": 5.2, "bonds_to_the_face": {"Si–O": {"for_each_molecule": 1.0, "mean_Å": 1.64}}, "hydrogen_bonds": {"the face's O–H to its O": {"for_each_molecule": 0.3, "mean_Å": 1.68}}, "share_of_the_face_hidden_from_above": 0.9, "widest_opening_from_above_Å": 2.0, "widest_opening_with_one_missing_Å": 5.1, "face's_protons_left_in_the_cell": {"O–H": 3}, "energy_of_adding_the_first_eV": {"r²SCAN+rVV10": -0.96, "rev-vdW-DF2": -0.93, "optB88-vdW": -1.13, "HSE06-D3(BJ)": -1.12, "ωB97M-V": -1.0, "spread": "0.20 eV (21%)"}, "loss_by_heat": {"equation": "C₈H₁₁O₂Si* + H* → C₆H₆ + C₂H₆O₂Si*", "doubts": ["Some of these results are doubtful; see the notes after them."], "top_eV": {"r²SCAN+rVV10": 1.72, "rev-vdW-DF2": 1.67, "optB88-vdW": 1.67, "HSE06-D3(BJ)": 1.93, "ωB97M-V": 1.82, "spread": "0.26 eV (15%)"}, "reaction_energy_with_the_by_product_in_the_gas_eV": {"r²SCAN+rVV10": -0.49, "rev-vdW-DF2": -0.43, "optB88-vdW": -0.24, "HSE06-D3(BJ)": -0.34, "ωB97M-V": -0.43, "spread": "0.25 eV (51%)"}, "vibrations": "calculated", "log10_rate_per_molecule_per_second": {"r²SCAN+rVV10": [-8.0, -4.1, -1.4], "rev-vdW-DF2": [-7.3, -3.5, -1.0], "optB88-vdW": [-7.3, -3.5, -0.9], "HSE06-D3(BJ)": [-10.4, -6.0, -3.1], "ωB97M-V": [-9.1, -5.0, -2.2], "spread": [3.1, 2.5, 2.2]}, "notes_on_the_results": {"doubts": ["The layer is crowded, in that its weakest molecule gains 0.4 eV less than a lone one in r²SCAN+rVV10. Any one molecule's loss can relieve that, so a fast loss may only thin the layer."]}}, "loss_by_H₂O": {"equation": "C₈H₁₁O₂Si* + H₂O → C₈H₁₂O₃Si + H*", "doubts": ["Some of these results are doubtful; see the notes after them."], "top_eV": {"r²SCAN+rVV10": 0.91, "rev-vdW-DF2": 0.92, "optB88-vdW": 0.93, "HSE06-D3(BJ)": 1.05, "ωB97M-V": 1.05, "spread": "0.14 eV (15%)"}, "reaction_energy_with_the_by_product_in_the_gas_eV": {"r²SCAN+rVV10": 0.79, "rev-vdW-DF2": 0.72, "optB88-vdW": 1.12, "HSE06-D3(BJ)": 0.94, "ωB97M-V": 0.99, "spread": "0.40 eV (51%)"}, "vibrations": "calculated", "log10_rate_per_molecule_per_second": {"r²SCAN+rVV10": [-9.7, -7.7, -6.3], "rev-vdW-DF2": [-9.8, -7.8, -6.4], "optB88-vdW": [-10.0, -7.9, -6.4], "HSE06-D3(BJ)": [-11.4, -9.0, -7.4], "ωB97M-V": [-11.3, -9.0, -7.4], "spread": [1.7, 1.3, 1.1]}, "notes_on_the_results": {"doubts": ["A stretch of its way has no located saddle, and a higher one may lie there.", "The layer is crowded, in that its weakest molecule gains 0.4 eV less than a lone one in r²SCAN+rVV10. Any one molecule's loss can relieve that, so a fast loss may only thin the layer."]}}, "notes_on_the_results": {"doubts": ["By r²SCAN+rVV10 this form wouldn't be taken up in 100 s at 100 Pa and then stay for a second, between 100 and 300 °C, so the layer may not form."]}}}, "precursor_on_a_full_layer": {"Cu(111)": "It wasn't calculated, since this layer isn't shown to stay at any of these temperatures, by any of the methods.", "SiO₂": {"note": "These take the layer as given, though r²SCAN+rVV10 doesn't show it to stay at 150 or 250 or 350 °C.", "cell": "1.45 nm², with 164 atoms in the slab and its layer, 1×1 k-points and a cutoff of 540 eV", "not_searched": ["The clean face's reaction O–H* + HfCp(NMe₂)₃ → O–Hf(NMe₂)₃* + CpH wasn't searched here."], "whole_molecule": {"held_by": "no bond or hydrogen bond, going by distances", "shortest_distances_Å": {"its H to an inhibitor's O": 2.41}, "height_of_its_Hf_above_the_undisturbed_layer's_highest_heavy_atom_Å": 1.6, "bader_charge_of_the_bound_molecule_e": 0.01, "binding_energy_eV": {"r²SCAN+rVV10": -0.78, "rev-vdW-DF2": -0.68, "optB88-vdW": -1.01, "HSE06-D3(BJ)": -0.81, "ωB97M-V": -0.87, "spread": "0.33 eV (42%)"}, "vibrations": "estimated", "desorption": {"log10_prefactor_per_second_at_250_C": 19.1, "log10_rate_constant_per_second": {"r²SCAN+rVV10": [11.2, 12.7, "at once"], "rev-vdW-DF2": [12.3, "at once", "at once"], "optB88-vdW": [8.4, 10.5, 11.9], "HSE06-D3(BJ)": [10.8, 12.4, "at once"], "ωB97M-V": [10.0, 11.8, 12.9], "spread": [3.9, null, null]}}}, "fastest_reaction_by_r²SCAN+rVV10_at_250_C": {"equation": "O–H* + HfCp(NMe₂)₃ → O–Hf(C₅H₅)(NMe₂)₂* + HNMe₂", "doubts": ["Some of these results are doubtful; see the notes after them."], "sort": "exchange of its NMe₂ with the face's O–H", "lengths_at_its_top_Å": {"O–H, parting": 1.72, "H–N, forming": 1.04, "Hf–O, forming": 2.97}, "barrier_eV": {"r²SCAN+rVV10": 0.85, "rev-vdW-DF2": 1.2, "optB88-vdW": 0.95, "HSE06-D3(BJ)": 1.17, "ωB97M-V": 0.6, "spread": "0.60 eV (71%)"}, "top_eV": {"r²SCAN+rVV10": 0.08, "rev-vdW-DF2": 0.52, "optB88-vdW": -0.06, "HSE06-D3(BJ)": 0.37, "ωB97M-V": -0.28, "spread": "0.80 eV"}, "reaction_energy_with_the_by_product_in_the_gas_eV": {"r²SCAN+rVV10": -0.22, "rev-vdW-DF2": 0.13, "optB88-vdW": -0.29, "HSE06-D3(BJ)": -0.06, "ωB97M-V": -0.48, "spread": "0.61 eV (277%)"}, "desorption_barrier_of_the_by_product_eV": "The products lie under 0.1 eV higher apart than where the path ended, which may be a strained state.", "vibrations": "calculated and estimated", "log10_prefactor_per_second_at_250_C": 8.6, "notes_on_the_results": {"doubts": ["Its saddle wasn't followed down to the reactants and the products."]}}, "log10_rate_of_the_fastest_reaction_per_site_per_second": {"r²SCAN+rVV10": [-10.1, -9.4, -9.0], "rev-vdW-DF2": [-15.4, -13.8, -12.7], "optB88-vdW": [-8.5, -8.1, -7.9], "HSE06-D3(BJ)": [-13.6, -12.2, -11.3], "ωB97M-V": [-5.9, -6.0, -6.1], "spread": [9.5, 7.8, 6.6]}, "other_reactions": [{"equation": "O–[C₈H₁₁O₂Si]* + HfCp(NMe₂)₃ → O–Hf(C₅H₅)(NMe₂)₂* + [C₈H₁₁O₂Si]NMe₂, where the inhibitor's group is in square brackets", "r²SCAN+rVV10": {"top_eV": 1.59, "reaction_energy_with_the_by_product_in_the_gas_eV": -0.16}}]}}, "precursor_on_a_layer_with_one_molecule_missing": {"Cu(111)": "It wasn't calculated, since this layer isn't shown to stay at any of these temperatures, by any of the methods.", "SiO₂": {"note": "These take the layer as given, though r²SCAN+rVV10 doesn't show it to stay at 150 or 250 or 350 °C.", "cell": "1.45 nm², with 143 atoms in the slab and its layer, 1×1 k-points and a cutoff of 540 eV", "not_searched": ["The clean face's reaction O–H* + HfCp(NMe₂)₃ → O–Hf(NMe₂)₃* + CpH wasn't searched here."], "whole_molecule": {"held_by": "no bond or hydrogen bond, going by distances", "shortest_distances_Å": {"its H to the face's Si": 3.03}, "height_of_its_Hf_above_the_undisturbed_layer's_highest_heavy_atom_Å": -1.1, "bader_charge_of_the_bound_molecule_e": 0.02, "binding_energy_eV": {"r²SCAN+rVV10": -1.09, "rev-vdW-DF2": -1.0, "optB88-vdW": -1.46, "HSE06-D3(BJ)": -1.21, "ωB97M-V": -1.2, "spread": "0.46 eV (42%)"}, "vibrations": "estimated", "desorption": {"log10_prefactor_per_second_at_250_C": 19.1, "log10_rate_constant_per_second": {"r²SCAN+rVV10": [7.5, 9.7, 11.2], "rev-vdW-DF2": [8.5, 10.5, 11.9], "optB88-vdW": [3.0, 6.1, 8.2], "HSE06-D3(BJ)": [6.0, 8.6, 10.2], "ωB97M-V": [6.1, 8.6, 10.3], "spread": [5.5, 4.4, 3.7]}}}, "fastest_reaction_by_r²SCAN+rVV10_at_250_C": {"equation": "O–H* + HfCp(NMe₂)₃ → O–Hf(C₅H₅)(NMe₂)₂* + HNMe₂", "sort": "exchange of its NMe₂ with the face's O–H", "lengths_at_its_top_Å": {"O–H, parting": 1.16, "H–N, forming": 1.37, "Hf–O, forming": 3.49}, "barrier_eV": {"r²SCAN+rVV10": 0.25, "rev-vdW-DF2": 0.35, "optB88-vdW": 0.31, "HSE06-D3(BJ)": 0.37, "ωB97M-V": 0.24, "spread": "0.13 eV (52%)"}, "top_eV": {"r²SCAN+rVV10": -0.84, "rev-vdW-DF2": -0.65, "optB88-vdW": -1.15, "HSE06-D3(BJ)": -0.84, "ωB97M-V": -0.96, "spread": "0.50 eV (60%)"}, "reaction_energy_with_the_by_product_in_the_gas_eV": {"r²SCAN+rVV10": -1.43, "rev-vdW-DF2": -1.26, "optB88-vdW": -1.66, "HSE06-D3(BJ)": -1.53, "ωB97M-V": -1.63, "spread": "0.40 eV (28%)"}, "desorption_barrier_of_the_by_product_eV": {"r²SCAN+rVV10": 0.28, "rev-vdW-DF2": 0.12, "optB88-vdW": 0.27, "HSE06-D3(BJ)": 0.11, "ωB97M-V": 0.37, "spread": "0.26 eV (93%)"}, "vibrations": "calculated and estimated", "log10_prefactor_per_second_at_250_C": 12.0, "notes_on_the_results": {"doubts": ["The search met a form of the layer that lies 0.41 eV below the one that it was given, and its energies count from that."]}}, "log10_rate_of_the_fastest_reaction_per_site_per_second": {"r²SCAN+rVV10": [4.1, 3.9, 3.2], "rev-vdW-DF2": [3.8, 2.7, 1.8], "optB88-vdW": [4.1, 4.1, 4.0], "HSE06-D3(BJ)": [4.1, 4.0, 3.2], "ωB97M-V": [4.1, 4.1, 3.8], "spread": [0.3, 1.4, 2.2]}, "other_reactions": [{"equation": "O–[C₈H₁₁O₂Si]* + HfCp(NMe₂)₃ → O–Hf(C₅H₅)(NMe₂)₂* + [C₈H₁₁O₂Si]NMe₂, where the inhibitor's group is in square brackets", "doubts": ["Some of these results are doubtful; see the notes after them."], "r²SCAN+rVV10": {"top_eV": 0.69, "reaction_energy_with_the_by_product_in_the_gas_eV": 0.05}, "notes_on_the_results": {"doubts": ["Its saddle wasn't followed down to the reactants and the products.", "The search met a form of the layer that lies 0.41 eV below the one that it was given, and its energies count from that."]}}], "notes_on_the_results": {"doubts": ["The search met a form of the layer that lies 0.41 eV below the one that it was given, and its energies count from that."]}}}, "comparison": {"about": "These are calculated steps on ideal slabs, and no forecast of whether or where a film grows, even where the methods agree. A rule that we built on such steps called 22 of 50 published cases of selective deposition rightly (44%), where always saying “no selectivity” gets 25. What follows comes from the same states as the rates above. The precursor's uptake is how often an empty site gains it for at least a second. Where the bound molecule stays that long, every collision is assumed to count, less any that a calculated saddle before that state turns back. Otherwise it's the collisions times the chance of its likeliest reaction that leaves its central atom there. It has a range where a product can fall back or carry that atom off, or where the whole molecule, if it ignored its neighbours, would fill most sites but leaves within a second, as the further step that uses that state up takes a second or no time. Where r²SCAN+rVV10 has a by-product leave within that second, its calculated exit is the further step, and gives no range. By our own criterion the inhibitor stays where a lone molecule takes the layer's form within 100 s at 100 Pa, and then can't return to the gas within a second. A form that loses an H to a metal, or an acidic one to a bare metallic nitride's N or a metal's adsorbed O (whose hop to the metal is assumed), stays instead unless it's over 0.2 eV uphill in free energy, with that H adsorbed or gone as H₂ at 0.1 Pa, and always where we lack the H's energy. The layer is then taken to be complete, unless heat removes one of its molecules, or takes one over the top of a scission on a metal (other than a β hydrogen's), within a second, which may only thin it, and the precursor then has no rate. Nor has it where a form that wouldn't last crosses such a top, or loses one of two fragments other than H, sooner than it returns to the gas. Otherwise, where no form stays the surface is taken to be clean, though a few molecules may still break there, and where only another form does, whose layer wasn't calculated, the precursor has no rate. A layer is full by our own cut-off on what a further molecule gains, and a missing molecule's site is as it was before the inhibitor came. Further bonds, cross-links and reactions of a molecule's leftover ligands are left out, and only a few sorts of loss were searched. A form that has given off a by-product is assumed not to return, though on a hydroxylated oxide it might, by taking a neighbouring OH's proton.", "the_inhibitor's_fate": {"Cu(111)": {"r²SCAN+rVV10": ["doesn't stay", "doesn't stay", "doesn't stay"], "rev-vdW-DF2": ["doesn't stay", "doesn't stay", "doesn't stay"], "optB88-vdW": ["doesn't stay", "doesn't stay", "doesn't stay"]}, "SiO₂": {"r²SCAN+rVV10": ["reacts too slowly to stay", "reacts too slowly to stay", "reacts too slowly to stay"], "rev-vdW-DF2": ["reacts too slowly to stay", "reacts too slowly to stay", "reacts too slowly to stay"], "optB88-vdW": ["reacts too slowly to stay", "stays", "stays"], "HSE06-D3(BJ)": ["reacts too slowly to stay", "reacts too slowly to stay", "reacts too slowly to stay"], "ωB97M-V": ["reacts too slowly to stay", "reacts too slowly to stay", "reacts too slowly to stay"]}}, "log10_of_the_precursor's_uptake_on_Cu(111)_over_that_on_SiO₂": {"without the inhibitor": {"r²SCAN+rVV10": [0.0, -0.1, -0.8], "rev-vdW-DF2": [-1.6, -2.5, -3.1], "optB88-vdW": [-0.1, -0.8, -1.6], "spread": [1.6, 2.4, 2.3]}}, "at_250_C": {"the inhibitor": "By r²SCAN+rVV10, on Cu(111) the inhibitor doesn't stay, and on SiO₂ it reacts too slowly to stay. On SiO₂ the inhibitor would react in about 10^3.4 s, so a longer dose or a slightly lower barrier would leave some of it. By optB88-vdW, on SiO₂ it stays.", "without the inhibitor": "By r²SCAN+rVV10, on Cu(111) the precursor is taken up by reacting (HfCp(NMe₂)₃ → C₁₁H₂₂HfN₃* + H*, by C–H scission), at about 10^4 s⁻¹. On Cu(111) that holds only if the H that it loses doesn't return, which is unlikely unless it reacts further, as the step is uphill in free energy even with that H gone as H₂. On SiO₂ the precursor is taken up by reacting (O–H* + HfCp(NMe₂)₃ → O–Hf(C₅H₅)(NMe₂)₂* + HNMe₂), at about 10^4 s⁻¹. Its calculated uptake is within tenfold on the two by r²SCAN+rVV10 and optB88-vdW, but at least tenfold faster on SiO₂ by rev-vdW-DF2. It's over 1 s⁻¹ on both by all 3 methods."}}, "run_times": {"about": "Measured hours of all the calculations that this pair draws on, most of which other records share. A card is a GPU.", "programs": ["dft", "dft", "PET-MAD-S 1.6.0", "dft-python", "simple-dftd3 1.7"], "r²SCAN+rVV10": {"core_hours": 2759.32, "card_hours": 0.39}, "rev-vdW-DF2": {"core_hours": 158.08}, "optB88-vdW": {"core_hours": 128.38}, "HSE06-D3(BJ)": {"core_hours": 70.88, "card_hours": 0.08}, "ωB97M-V": {"core_hours": 293.38, "card_hours": 0.23}, "searches, and other runs": {"core_hours": 859.54, "card_hours": 0.23}}}